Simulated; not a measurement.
{"formula": "FePt6Al", "space_group": "P4/mmm", "property": "Bader charges", "method": {"name": "r²SCAN, with Bader's analysis of the density", "program": "our DFT code", "known_error": "In our tests on over 100 crystals, our DFT code's and VASP's mean charges of an element differed by 0.01 e in the median, and by about 0.3 e at most, in perchlorates, where our DFT code's match a calculation with all the electrons."}, "notes": ["Sites are numbered by element in the order of the structure's list, and are given only where an element's atoms differ by 0.05 e or more.", "A Bader charge is not an oxidation state: in a salt it's usually smaller, and in an alloy it also counts how the atoms share the space.", "Our own script averages the atoms' charges, and gives any maximum of the density on a bond between two like atoms of a non-metal or metalloid to those atoms.", "Electrons between the atoms, as in an electride, count as an atom's unless the density has a maximum there.", "The values leave out spin–orbit coupling.", "The remaining notes are on the crystal's structure and ground state.", "r²SCAN puts the magnetic metals Cr, Fe and Co too low in energy beside many of their compounds, so one that has been made can seem unstable, most of all where that element is among its competing phases.", "r²SCAN can give a metal moments that are too large, or that the real one lacks, and can choose the wrong order."], "values": {"mean_charges_e": {"Fe": 1.06, "Pt": -0.54, "Al": 2.18}, "charges_of_unlike_sites_e": {"Pt1": -0.36, "Pt2": -0.72, "Pt3": -0.54}, "mean_basin_volumes_Å3": {"Fe": 9.5, "Pt": 17.1, "Al": 5.1}}, "structure": {"cell": {"a": 3.885, "c": 7.785}, "sites": [["Fe", "1a", 0, 0, 0], ["Pt", "1c", 0.5, 0.5, 0], ["Pt", "1d", 0.5, 0.5, 0.5], ["Pt", "4i", 0, 0.5, 0.2498], ["Al", "1b", 0, 0, 0.5]], "relaxed_in": "r²SCAN", "starting_structure": "a calculated one from the Alexandria database"}, "ground_state": {"method": "r²SCAN", "program": "our DFT code", "energy_above_hull_meV_per_atom": 8, "magnetic_order": "antiferromagnetic"}, "run_times": {"this_property": ["Our DFT code, r²SCAN single point with Bader charges (16 atoms, 400 k-points, spin-polarised): 48 s on 16 vCPUs (AMD EPYC)."]}}